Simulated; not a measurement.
{"formula": "SrCe5P6", "space_group": "C2/m", "property": "relaxed structure and formation energy", "method": {"name": "r²SCAN+rVV10", "program": "dft", "known_error": "On compounds with a large volume per atom in our tests, it missed measured formation enthalpies by 0.06 eV per atom and volumes by 1.7% on average. Its competing phases and elements may have used any of our builds. Put on one zero, their energies agreed within 0.13 meV per atom in nine of ten, but about one magnetic run in fifty ended in another state."}, "notes": ["A learned potential took the relaxation's first steps, and DFT finished it. No distortion of lower symmetry was looked for, except any that an order of spins or orbitals brings, so the crystal may be unstable against one.", "The hull is built from a list of measured and predicted phases of these elements, in the same method. Most of those were relaxed by a learned potential and then loosely by DFT, which in a few left the potential's cell as it was.", "The states at the Fermi level are averaged over about 0.1 eV.", "A label such as Ce1 counts that element's sites, in the structure's order.", "The formation energy is relative to fcc Sr (ferromagnetic in r²SCAN+rVV10, unlike the real metal; the moments lower that metal by about 8 meV per Sr atom), fcc Ce and black P (measured enthalpies usually start from red P or else from white P, which lies higher).", "Our list of phases has no other structure of this formula, so none was compared.", "r²SCAN leaves the 4f electron of trivalent Ce at the Fermi level, which can make an insulator a metal. A partly filled 4f shell has several states in r²SCAN, and a calculation can end in one that is up to 0.1 eV per atom above the lowest.", "r²SCAN+rVV10 can give a metal moments that are too large, or that the real one lacks, and can choose the wrong order.", "The moment on Ce is the spin alone, without the orbital moment, which opposes the spin and is usually larger."], "caution": "Some of these results are doubtful; see the notes after them.", "values": {"formation_energy_eV_per_atom": -1.658, "energy_above_hull_meV_per_atom": 0, "cohesive_energy_eV_per_atom": 5.4, "band_gap_eV": 0.0, "states_at_fermi_level_per_eV_per_atom": 1.49, "unenhanced_sommerfeld_coefficient_mJ_per_K2_per_mol_of_atoms": 3.51, "density_g_per_cm3": 5.18, "volume_Å3_per_atom": 26.03, "magnetic_order": "ferromagnetic", "kind_of_order_is_decided_in_this_method": false, "net_moment_μB_per_formula_unit": 3.92, "dimensions_of_bonding": 3, "is_polar": false, "nearest_neighbours_Å": {"Ce–P": 2.87, "Sr–P": 3.06}, "neighbours": {"Sr": "6 P at 3.06 Å [SrP₆ octahedron]", "Ce1": "6 P (2 at 2.87 and 4 at 2.97 Å) [CeP₆ octahedron, angles 86 to 94°]", "Ce2": "6 P (2 at 2.95 and 4 at 2.96 Å) [CeP₆ octahedron]", "Ce3": "6 P (2 at 2.88, 2 at 2.96 and 2 at 2.98 Å) [CeP₆ octahedron]", "P1": "5 Ce (1 at 2.87 and 4 at 2.96 Å) and 1 Sr at 3.06 Å", "P2": "5 Ce at 2.88 to 2.98 Å and 1 Sr at 3.06 Å"}, "lowest_mixture_of_other_formulas": [{"formula": "CeP", "space_group": "Fm-3m", "share_of_atoms": 0.667, "formation_energy_eV_per_atom": -1.735, "structure_is_from": "the Materials Project"}, {"formula": "SrCeP2", "space_group": "R-3m", "share_of_atoms": 0.333, "formation_energy_eV_per_atom": -1.504, "structure_is_from": "Alexandria"}], "energy_above_that_mixture_meV_per_atom": 0}, "structure": {"cell": {"a": 7.262, "b": 12.571, "c": 7.259, "beta": 109.47}, "sites": [["Sr", "2a", 0, 0, 0], ["Ce", "2d", 0, 0.5, 0.5], ["Ce", "4g", 0, 0.3326, 0], ["Ce", "4h", 0, 0.1651, 0.5], ["P", "4i", 0.2591, 0, 0.7432], ["P", "8j", 0.242, 0.3276, 0.7437]], "relaxed_in": "r²SCAN+rVV10", "before_relaxation": {"source": "a calculated one from the Alexandria database", "space_group": "C2/m", "cell": {"a": 7.173, "b": 12.415, "c": 7.17, "beta": 109.48}, "sites": [["Sr", "2a", 0, 0, 0], ["Ce", "2d", 0, 0.5, 0.5], ["Ce", "4g", 0, 0.3326, 0], ["Ce", "4h", 0, 0.1643, 0.5], ["P", "4i", 0.2604, 0, 0.7431], ["P", "8j", 0.2409, 0.327, 0.7427]]}}, "notes_on_the_results": {"notes": ["Through its 6 P, Sr shares edges with 12 Ce, and corners with 6 Ce. Through their 6 P, Ce1 and Ce3 each share edges with 2 Sr and 10 Ce, and corners with 2 Sr and 4 Ce (Ce–P–Ce 176°). Through its 6 P, Ce2 shares edges with 3 Sr and 9 Ce, and corners with 6 Ce (Ce–P–Ce 176°).", "The relaxed crystal is itself among the listed phases, one from Alexandria.", "The magnetic order is undecided, since the lowest states are too close to rank with confidence."]}, "run_times": {"relaxation_and_ground_state": ["The learned potential PET-MAD, first guess at the structure, which DFT may not use (12 atoms): 12 s on 4 vCPUs (AMD EPYC).", "r²SCAN+rVV10 single point (12 atoms, 36 k-points, spin-polarised): 55 s on 4 vCPUs (Intel Xeon).", "r²SCAN+rVV10 single point, 39 runs: from 7 s (12 atoms, 5×5×5 k-mesh, light settings) to 1.9 min (24 atoms, 75 k-points, spin-polarised, light settings) on 16 vCPUs, summing to 23 min.", "r²SCAN+rVV10 relaxation (12 atoms, 135 k-points, spin-polarised, 5 steps): 21 s on 16 vCPUs (Intel Xeon).", "r²SCAN+rVV10 single point with band energies, 2 runs (12 atoms, 288 k-points, spin-polarised): 25 s (bands at 241 k-points) and 44 s (bands at 38 k-points) on 16 vCPUs.", "Together these used 6.5 vCPU-hours."]}}